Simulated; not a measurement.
{"formula": "HfZrSi2O8", "space_group": "I-4m2", "property": "infrared spectrum", "method": {"name": "r²SCAN, from the harmonic vibrations at Γ and the Born charges", "program": "dft", "known_error": "In our tests of r²SCAN on 200 measured infrared and Raman lines of 41 crystals, half of the frequencies were within 1.6% and nine in ten within 7%, soft ones worst, but no intensity was compared with a measurement."}, "notes": ["By symmetry, the optical modes are 4A1 + 2B1, seen in Raman spectra alone; 7B2 + 9E, seen in both Raman and infrared spectra; and 2A2, seen in neither.", "Only a few kinds of bond are examined in naming a mode's motion, so it may also stretch others.", "The lines are at their harmonic, transverse frequencies. Stability away from Γ wasn't calculated. Intensities are areas, averaged over directions and for a mole of the formula as it's written. A relative one has the largest as 100, and is null where symmetry forbids the line. Brackets give the direction of the field that is absorbed. Only the main shares of the kinetic energy are given.", "The values leave out spin–orbit coupling.", "The remaining notes are on the crystal's structure and ground state.", "The gap in r²SCAN is typically 20 to 30% too narrow, by our tests."], "structure": {"cell": {"a": 6.603, "c": 5.98}, "sites": [["Hf", "2a", 0, 0, 0], ["Zr", "2c", 0, 0.5, 0.25], ["Si", "2b", 0, 0, 0.5], ["Si", "2d", 0, 0.5, 0.75], ["O", "8i", 0.1836, 0, 0.6804], ["O", "8i", 0.315, 0, 0.0712]], "relaxed_in": "r²SCAN", "starting_structure": "a calculated one from the Alexandria database"}, "values": {"infrared_active_lines": 16, "strongest_line_cm-1": 872, "its_intensity_km_per_mol": 4948, "total_intensity_km_per_mol": 11931, "highest_polar_longitudinal_frequency_cm-1": 1105, "lines": [{"frequency_cm-1": 141, "symmetry": "A2", "relative_intensity": null, "raman_active": false, "kinetic_energy": "O 100%", "motion": "turns SiO₄ groups"}, {"frequency_cm-1": 179, "symmetry": "B2 (∥ c)", "relative_intensity": 0, "raman_active": true, "kinetic_energy": "Hf 50%, Zr 42%"}, {"frequency_cm-1": 185, "symmetry": "E (⊥ c)", "relative_intensity": 2, "raman_active": true, "kinetic_energy": "Hf 42%, Zr 26%, O 16%"}, {"frequency_cm-1": 209, "symmetry": "E (⊥ c)", "relative_intensity": 0, "raman_active": true, "kinetic_energy": "O 90%", "motion": "turns SiO₄ groups"}, {"frequency_cm-1": 256, "symmetry": "A2", "relative_intensity": null, "raman_active": false, "kinetic_energy": "O 100%", "motion": "turns SiO₄ groups"}, {"frequency_cm-1": 262, "symmetry": "E (⊥ c)", "relative_intensity": 40, "raman_active": true, "kinetic_energy": "O 48%, Zr 32%"}, {"frequency_cm-1": 267, "symmetry": "B1", "relative_intensity": null, "raman_active": true, "kinetic_energy": "O 100%", "motion": "bends SiO₄ groups"}, {"frequency_cm-1": 313, "symmetry": "B2 (∥ c)", "relative_intensity": 32, "raman_active": true, "kinetic_energy": "O 56%, Zr 32%", "motion": "stretches Zr–O and Hf–O"}, {"frequency_cm-1": 347, "symmetry": "E (⊥ c)", "relative_intensity": 3, "raman_active": true, "kinetic_energy": "O 58%, Si 22%, Zr 16%"}, {"frequency_cm-1": 376, "symmetry": "E (⊥ c)", "relative_intensity": 8, "raman_active": true, "kinetic_energy": "O 100%", "motion": "turns SiO₄ groups"}, {"frequency_cm-1": 392, "symmetry": "B2 (∥ c)", "relative_intensity": 0, "raman_active": true, "kinetic_energy": "O 67%, Si 31%", "motion": "shifts SiO₄ groups"}, {"frequency_cm-1": 410, "symmetry": "B1", "relative_intensity": null, "raman_active": true, "kinetic_energy": "O 100%", "motion": "bends SiO₄ groups"}, {"frequency_cm-1": 429, "symmetry": "E (⊥ c)", "relative_intensity": 4, "raman_active": true, "kinetic_energy": "O 58%, Si 40%", "motion": "bends SiO₄ groups"}, {"frequency_cm-1": 439, "symmetry": "A1", "relative_intensity": null, "raman_active": true, "kinetic_energy": "O 100%", "motion": "bends SiO₄ groups"}, {"frequency_cm-1": 544, "symmetry": "E (⊥ c)", "relative_intensity": 0, "raman_active": true, "kinetic_energy": "O 73%, Si 25%", "motion": "bends SiO₄ groups"}, {"frequency_cm-1": 566, "symmetry": "A1", "relative_intensity": null, "raman_active": true, "kinetic_energy": "O 100%", "motion": "bends SiO₄ groups"}, {"frequency_cm-1": 599, "symmetry": "B2 (∥ c)", "relative_intensity": 10, "raman_active": true, "kinetic_energy": "O 53%, Si 42%", "motion": "bends SiO₄ groups"}, {"frequency_cm-1": 636, "symmetry": "B2 (∥ c)", "relative_intensity": 0, "raman_active": true, "kinetic_energy": "O 67%, Si 32%", "motion": "bends SiO₄ groups"}, {"frequency_cm-1": 872, "symmetry": "E (⊥ c)", "relative_intensity": 100, "raman_active": true, "kinetic_energy": "O 62%, Si 38%", "motion": "stretches Si–O antisymmetrically"}, {"frequency_cm-1": 929, "symmetry": "E (⊥ c)", "relative_intensity": 0, "raman_active": true, "kinetic_energy": "O 66%, Si 34%", "motion": "stretches Si–O antisymmetrically"}, {"frequency_cm-1": 945, "symmetry": "A1", "relative_intensity": null, "raman_active": true, "kinetic_energy": "O 100%", "motion": "stretches Si–O symmetrically"}, {"frequency_cm-1": 975, "symmetry": "A1", "relative_intensity": null, "raman_active": true, "kinetic_energy": "O 100%", "motion": "stretches Si–O symmetrically"}, {"frequency_cm-1": 983, "symmetry": "B2 (∥ c)", "relative_intensity": 42, "raman_active": true, "kinetic_energy": "O 58%, Si 41%", "motion": "stretches Si–O antisymmetrically"}, {"frequency_cm-1": 1018, "symmetry": "B2 (∥ c)", "relative_intensity": 0, "raman_active": true, "kinetic_energy": "O 65%, Si 35%", "motion": "stretches Si–O antisymmetrically"}]}, "ground_state": {"method": "r²SCAN", "program": "dft", "energy_above_hull_meV_per_atom": 0, "magnetic_order": "none"}, "notes_on_the_results": {"notes": ["The Born charges, as means over directions and each element's atoms, are 5.10 for Hf, 5.14 for Zr, 3.58 for Si and −2.18 for O. A line's dipole needn't follow from the mean Born charges, since their principal values run from −3.24 to −1.16 for O."]}, "run_times": {"this_property": ["r²SCAN DFPT Γ-point phonons, permittivity and Born charges with their ground state (12 atoms, 4×4×4 k-mesh, further k-points of its own for the field's response): 17 s on 16 vCPUs (AMD EPYC)."]}}